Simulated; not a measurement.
{"formula": "YbP", "space_group": "Fm-3m", "property": "optical response and colour of a metal", "method": {"name": "r²SCAN", "program": "dft", "known_error": "In our tests on 21 metals, its reflectance near 633 nm missed the measured one by 4 percentage points in the median, but by 19 to 28 in copper, TiN and AuAl₂, and in an earlier test by 38 in VN."}, "notes": ["The spectrum is that of independent particles, without local fields or spin–orbit coupling. The free electrons' damping isn't calculated, but taken as 0.1 eV. The transitions between bands are smeared by 0.1 eV, and their lifetimes, which would smooth peaks and dips, are left out.", "A reflectance is a flat surface's at normal incidence, and the colour is that of its mirror reflection in daylight. They and ε are means over polarisations. The film is free-standing and has that mean ε, and the sunlight is AM1.5G. The sphere is far smaller than the wavelength, and a value for a range is a mean over photon energy.", "The lowest plasmon is taken as the first energy at which ε₁ rises through zero with an ε₂ under 2, or under 5 if that zero is sharp. The strongest peak of energy loss can lie far higher. Over 8 eV ε₁ often grazes zero, so the plasmon can be many eV wide, and another zero could have counted. Its energy hasn't been tested against measurement.", "The remaining notes are on the crystal's structure and ground state.", "r²SCAN binds trivalent Yb too weakly, by about 0.6 eV for each Yb atom beyond its usual error, and divalent YbCl₂ by 0.4, in our tests against measurement. It also puts Yb's filled 4f levels too high, which narrows the gap of a compound of divalent Yb or closes it.", "r²SCAN can give a metal moments that are too large, or that the real one lacks, and can choose the wrong order."], "caution": "Some of these results are doubtful; see the notes after them.", "structure": {"cell": {"a": 5.606}, "sites": [["Yb", "4a", 0, 0, 0], ["P", "4b", 0.5, 0.5, 0.5]], "relaxed_in": "r²SCAN", "starting_structure": "a calculated one from the Materials Project"}, "values": {"unscreened_plasma_energy_of_free_electrons_eV": 3.56, "polarisation_of_plasmon_and_onset": "in the direction in which the crystal conducts best", "lowest_plasmon_eV": 13.48, "interband_onset_eV": null, "reflectance_percent": {"450 nm": 27, "550 nm": 27, "633 nm": 32, "650 nm": 32}, "permittivity_at_633_nm": {"ε1": 0.8, "ε2": 6.1}, "interband_ε2": {"0.5 eV": 26, "0.75 eV": 19, "1 eV": 21, "1.25 eV": 9.6, "1.5 eV": 6.9, "2 eV": 5.7, "3 eV": 4.9, "5 eV": 6.3}, "colour_CIELAB": {"L*": 60, "a*": 2, "b*": 1, "C*": 2}, "sunlight_absorbed_by_an_opaque_piece_percent": 55, "daylight_through_a_10_nm_film_percent": 56, "width_of_hyperbolic_range_eV": null, "absorption_of_a_small_sphere_in_water_um2_per_um3": {"400 to 700 nm": 23, "700 to 1350 nm": 15}, "mean_interband_ε2_from_800_to_2500_nm": 16}, "ground_state": {"method": "r²SCAN", "program": "dft", "energy_above_hull_meV_per_atom": 0, "magnetic_order": "antiferromagnetic"}, "notes_on_the_results": {"notes": ["The free electrons' plasma energy is 3.56 eV (3.9 along a, 3.9 along b and 2.8 along c). The plasmon is given for light polarised in the direction in which the crystal conducts best. That polarisation's ε₁ first rises through zero at 1.73 eV, but with an ε₂ of 5.4 that is too damped to count as a plasmon. The lowest zero that is sharp, or has little loss, is the plasmon at 13.48 eV.", "Up to 8 eV, the mean ε₂ of the transitions between bands has a local peak of 8.5 at 6.4 eV. For light polarised in the direction in which the crystal conducts best, the ε₂ of the transitions between bands is already over 1 at 0.3 eV, the lowest energy that is looked at, so no onset is given. A clear window, in which it stays under 1 just above the plasmon, is looked for only where the plasmon lies under 5 eV.", "At 633 nm, depending on the polarisation, the reflectance runs from 29 to 33%, a contrast of 3 points by the unrounded values.", "Between 0.5 and 5 eV, a small sphere of it in water absorbs with its most prominent peak at 1.68 eV, where its cross-section for each volume is 26 μm² per μm³ and ε is −0.91 + 5.5i for the polarisation that absorbs most. The sphere's plasmon needs ε₁ near −3.5 and a small ε₂.", "From 0.78 eV to 0.95 eV, ε₁ is negative for one polarisation and positive for another, and that is the widest of several such stretches. But to count as hyperbolic it has to be larger in size than ε₂ in both, and no such range is 0.05 eV wide. Within that stretch it comes nearest at 0.88 eV, where ε is −16 + 19i along a and 5.6 + 30i along c.", "These are the figures of the magnetic order that is given, and can change much with that order. The plasma energy and colour can be far off if the moments are false. Correlation, which makes the electrons of a narrow f band heavier, is left out, so the real plasma energies are probably lower. Its magnetic order, with its orbitals, has less symmetry than the structure, and so adds to any difference between polarisations. Domains, or warmth, would average that part out. r²SCAN misplaces the f levels of Yb, so the transitions from or to them are unreliable.", "The order of its spins splits polarisations that the structure makes alike, so its contrast between polarisations and any hyperbolic range may owe something to that order, and aren't given as values.", "The remaining notes are on the crystal's structure and ground state.", "Learned potentials relaxed some other structures of this formula and put them higher, and DFT didn't calculate them, so one may still be lower.", "Spin–orbit coupling takes the ground state's density of states at the Fermi level from 2.27 to 3.13 per eV per atom. So large a change may come from a sharp peak, and is then unreliable.", "Spin–orbit coupling takes the ground state's largest spin moment from 0.53 to 0.34 μB."]}, "run_times": {"this_property": ["r²SCAN single point with independent-particle optics (4 atoms, 2,304 k-points, 36 empty bands, spin-polarised): 14 min on 4 vCPUs (AMD EPYC)."]}}